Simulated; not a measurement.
{"formula": "Sr2UO5", "space_group": "P2_1/c", "property": "effective masses", "method": {"name": "r²SCAN without spin–orbit coupling or phonons, as the bare bands' conductivity masses, averaged over each edge's carriers at 300 K", "program": "The DFT code and BoltzTraP2 26.3.1"}, "notes": ["A carrier's mass is the harmonic mean over directions.", "The distance to the next band is the least at one k-point, among the states within 0.1 eV of the edge.", "A density-of-states mass gives the effective density of states at 300 K, and can lie under the conductivity mass where a band isn't parabolic.", "Values are capped at 50 mₑ. A heavier mass is only rough, and the interpolation's noise can make it far too light.", "In reality an actinide's 5f bands are much changed by spin–orbit coupling and by correlation, which are left out, so the figures for any edge that is made of them are only a rough guide.", "Coordinates of k are in the reciprocal axes of the conventional cell.", "The remaining notes are on the crystal's structure and ground state.", "Where empty 5f levels set the gap, that in r²SCAN can be far narrower than a hybrid functional's, and we haven't tested it against measurement.", "With spin–orbit coupling a gap in r²SCAN is usually too narrow, so it needn't be nearer the real one than the gap without."], "caution": "Some of these results are doubtful; see the notes after them.", "values": {"electron_mass_mₑ": 35, "electron_masses_by_direction_mₑ": {"along a": 12, "along b": "over 50", "normal to the ab plane": "over 50"}, "electron_density_of_states_mass_mₑ": 25, "effective_density_of_conduction_states_at_300_K_per_cm3": 3.1e+21, "conduction_bottom_at": "zone-boundary point k = (0, 0.5, 0.5)", "distance_to_the_next_conduction_band_eV": 0.0, "hole_mass_mₑ": 6.8, "hole_masses_by_direction_mₑ": {"along b": 3.4, "at 2° from a": 8.4, "at 2° from the normal to the ab plane": 37}, "hole_density_of_states_mass_mₑ": 11, "effective_density_of_valence_states_at_300_K_per_cm3": 9.6e+20, "valence_top_at": "zone-boundary point k = (0.5, 0.5, −0.5)", "distance_to_the_next_valence_band_eV": 0.0}, "structure": {"cell": {"a": 8.1, "b": 5.678, "c": 11.928, "beta": 108.52}, "sites": [["Sr", "4e", 0.1566, 0.0689, 0.3186], ["Sr", "4e", 0.339, -0.0011, 0.6377], ["U", "2a", 0, 0, 0], ["U", "2b", 0.5, 0, 0], ["O", "4e", 0.0184, 0.2401, 0.6207], ["O", "4e", 0.1081, 0.7086, 0.642], ["O", "4e", 0.2507, 0.1538, 0.9986], ["O", "4e", 0.3948, 0.7019, 0.9262], ["O", "4e", 0.4449, 0.1703, 0.8349]], "relaxed_in": "r²SCAN", "starting_structure": "a calculated one from the Materials Project"}, "ground_state": {"method": "r²SCAN", "program": "dft", "energy_above_hull_meV_per_atom": 0, "magnetic_order": "none"}, "notes_on_the_results": {"notes": ["Electrons, whose edge lies at the zone-boundary point k = (0, 0.5, 0.5): 12.5 mₑ along a, 260 along b and 1700 normal to the ab plane, with a harmonic mean of 35.5. Their density-of-states mass, with all bands and valleys, is 24.6 mₑ. Two bands meet at the edge.", "Two bands meet at the valence top.", "With spin–orbit coupling the valence top is at Γ, so the holes' masses may differ from these."], "on_the_method": {"known_error": "We have no test on bands as narrow as its electrons' and holes', whose masses depend strongly on the functional, and whose real carriers often hop as small polarons."}}, "run_times": {"this_property": ["r²SCAN single point with band energies, 5 runs (32 atoms, 18 k-points): from 37 s (bands at 67 k-points) to 2.2 min (bands at 320 k-points) on 16 vCPUs (AMD EPYC), summing to 6.6 min.", "r²SCAN single point with band energies (32 atoms, 18 k-points, bands at 1 k-point): 39 s on 4 vCPUs (AMD EPYC).", "BoltzTraP2, band interpolation and Boltzmann transport (32 atoms, 14 bands, 329 irreducible k-points): 6 s on 4 vCPUs (AMD EPYC).", "Together these used 1.8 vCPU-hours."]}}